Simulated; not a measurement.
{"formula": "CoPd2Au", "space_group": "R-3m", "property": "band gap", "method": {"name": "HSE06, without phonons or spin–orbit coupling", "program": "dft", "known_error": "In our tests HSE06 closed several narrow gaps, of up to 0.3 eV, and an optical one of 0.75 eV. A zero can also be false where the real crystal has a lower symmetry."}, "notes": ["The remaining notes are on the crystal's structure and ground state.", "r²SCAN puts the magnetic metals Cr, Fe and Co too low in energy beside many of their compounds, so one that has been made can seem unstable, most of all where that element is among its competing phases.", "r²SCAN can give a metal moments that are too large, or that the real one lacks, and can choose the wrong order."], "caution": "The crystal's structure or ground state is in some doubt; see the notes after the results.", "structure": {"cell": {"a": 2.761, "c": 26.908}, "sites": [["Co", "3a", 0, 0, 0], ["Pd", "6c", 0, 0, 0.2571], ["Au", "3b", 0, 0, 0.5]], "relaxed_in": "r²SCAN", "starting_structure": "a calculated one from the Alexandria database"}, "values": {"band_gap_eV": 0.0}, "ground_state": {"method": "r²SCAN", "program": "dft", "energy_above_hull_meV_per_atom": 78, "band_gap_eV": 0.0, "band_gap_with_spin_orbit_eV": 0.0, "magnetic_order": "ferromagnetic", "kind_of_order_is_decided_in_this_method": false}, "notes_on_the_results": {"notes": ["Neither spin has a gap at the Fermi level in HSE06.", "The remaining notes are on the crystal's structure and ground state.", "Another structure of this formula, one built by analogy with a form of MnPd₂Au, in space group Fm-3m, lies 6 meV per atom below the crystal.", "The magnetic order is undecided, since the lowest states are too close to rank with confidence."]}, "run_times": {"this_property": ["HSE06 single point with band energies (4 atoms, 256 k-points, bands at 7 k-points, spin-polarised): 4.6 min on 16 vCPUs (Intel Xeon).", "HSE06 single point (4 atoms, 256 k-points, spin-polarised): 39 s on 16 vCPUs (Intel Xeon).", "Together these used 85 vCPU-minutes."]}}